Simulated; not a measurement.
{"formula": "Sc12ZrAl3", "space_group": "P4/mmm", "property": "electric field gradients and quadrupole couplings", "method": {"name": "r²SCAN", "program": "dft", "known_error": "In our tests on 74 crystals, none a known magnet or with a U, 83 quadrupole couplings lay typically 10% from the measured ones, but small ones can be far off, and in four salts with nearly degenerate d orbitals Fe's Mössbauer splittings were mostly 1.6 to 3 times too large."}, "notes": ["The gradients are for atoms at rest. Vzz is the tensor's principal value of largest size. A coupling is the size of eQVzz/h, for the isotope's tabulated quadrupole moment Q (Stone, IAEA, INDC(NDS)-0833, 2021). A site's number counts its element's sites in the structure's order.", "The gradients are those of the magnetic state, whose order, uneven filling of the orbitals or slight distortion can give a site a gradient or an asymmetry that the structure's symmetry forbids. Where it makes a site's atoms differ, the largest is given. An NQR line leaves out the hyperfine field of that order, which would split it.", "The remaining notes are on the crystal's structure and ground state.", "r²SCAN can give a metal moments that are too large, or that the real one lacks, and can choose the wrong order."], "caution": "Some of these results are doubtful; see the notes after them.", "structure": {"cell": {"a": 4.478, "c": 17.956}, "sites": [["Sc", "1a", 0, 0, 0], ["Sc", "1b", 0, 0, 0.5], ["Sc", "2g", 0, 0, 0.2574], ["Sc", "4i", 0, 0.5, 0.13], ["Sc", "4i", 0, 0.5, 0.3759], ["Zr", "1c", 0.5, 0.5, 0], ["Al", "1d", 0.5, 0.5, 0.5], ["Al", "2h", 0.5, 0.5, 0.255]], "relaxed_in": "r²SCAN", "starting_structure": "a calculated one from the Alexandria database"}, "values": {"sites": {"Sc1": {"Vzz_1e21_V_per_m2": 1.76, "asymmetry": 0.0, "isotope": "45Sc", "quadrupole_coupling_size_MHz": 9.36, "highest_NQR_line_MHz": 2.01}, "Sc2": {"Vzz_1e21_V_per_m2": -1.34, "asymmetry": 0.0, "isotope": "45Sc", "quadrupole_coupling_size_MHz": 7.12, "highest_NQR_line_MHz": 1.53}, "Sc3": {"Vzz_1e21_V_per_m2": -0.75, "asymmetry": 0.0, "isotope": "45Sc", "quadrupole_coupling_size_MHz": 4.0, "highest_NQR_line_MHz": 0.857}, "Sc4": {"Vzz_1e21_V_per_m2": -0.78, "asymmetry": 0.09, "isotope": "45Sc", "quadrupole_coupling_size_MHz": 4.16, "highest_NQR_line_MHz": 0.89}, "Sc5": {"Vzz_1e21_V_per_m2": 0.47, "asymmetry": 0.89, "isotope": "45Sc", "quadrupole_coupling_size_MHz": 2.52, "highest_NQR_line_MHz": 0.493}, "Zr": {"Vzz_1e21_V_per_m2": 0.72, "asymmetry": 0.0, "isotope": "91Zr", "quadrupole_coupling_size_MHz": 3.05, "highest_NQR_line_MHz": 0.915}, "Al1": {"Vzz_1e21_V_per_m2": 0.1, "asymmetry": 0.0, "Vzz_axis": "along c", "isotope": "27Al", "quadrupole_coupling_size_MHz": 0.359, "highest_NQR_line_MHz": 0.108}, "Al2": {"Vzz_1e21_V_per_m2": 0.47, "asymmetry": 0.0, "Vzz_axis": "along c", "isotope": "27Al", "quadrupole_coupling_size_MHz": 1.66, "highest_NQR_line_MHz": 0.497}}}, "ground_state": {"method": "r²SCAN", "program": "dft", "energy_above_hull_meV_per_atom": 52, "magnetic_order": "ferrimagnetic"}, "notes_on_the_results": {"notes": ["By Löwdin's projections, Al1's p orbital along the axis of Vzz holds 0.96 electrons, and the two across it 0.98 each on average; Al2's p orbital along the axis of Vzz holds 0.95 electrons, and the two across it 0.99 each on average. These counts move charge from anions to cations, so they compare only between sites with like neighbours, and to about 0.03 electron. In our tests an imbalance of under 0.2 electron followed the gradient poorly.", "At Sc1, Sc2, Sc3, Sc4, Sc5 and Zr, a coarser mesh of k-points may change the gradient by up to a quarter, or by 0.04 × 10²¹ V/m² where it is small.", "Where the asymmetry is near 1, Vzz's sign and axis say little."]}, "run_times": {"this_property": ["r²SCAN single point with electric field gradients, 2 runs (16 atoms, spin-polarised): 57 s (256 k-points) and 79 s (512 k-points) on 16 vCPUs (AMD EPYC).", "r²SCAN single point (16 atoms, 676 k-points, spin-polarised): 2.2 min on 16 vCPUs (AMD EPYC).", "Together these used 71 vCPU-minutes."]}}